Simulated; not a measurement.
{"formula": "AgCuSe", "space_group": "Pnma", "property": "refractive index and optical absorption", "method": {"name": "r²SCAN by independent particles, moved to HSE06's gap, without excitons, local fields, phonons or spin–orbit coupling", "program": "dft", "known_error": "In our tests on 54 crystals with direct gaps over 1.2 eV, it missed the refractive index measured below the gap by 3% on average, while Abbe numbers were about a quarter too high, and absorption near the edge was often only half the measured."}, "notes": ["The onsets share the error of HSE06's gap. In our tests on 80 compounds of Cu or Ag, HSE06 missed the measured gap by 0.35 eV on average, and was usually too narrow.", "The remaining notes are on the crystal's structure and ground state.", "r²SCAN puts Cu's and Ag's filled d levels too high, so such a compound's gap is typically 0.6 to 1.1 eV too narrow, and can close."], "caution": "Some of these results are doubtful; see the notes after them.", "values": {"refractive_index_at_long_wavelengths": 3.34, "electronic_permittivity": 11.2, "refractive_index_at_589_nm": 3.6, "refractive_index_at_589_nm_by_polarisation": {"along a": 3.52, "along b": 3.7, "along c": 3.61}, "birefringence_at_long_wavelengths": 0.47, "birefringence_at_589_nm": 0.187, "abbe_number": null, "onset_of_direct_absorption_at_1_per_μm_eV": 0.83, "onset_above_band_gap_eV": 0.01, "onset_of_direct_absorption_at_10_per_μm_eV": 1.9, "direct_absorption_at_589_nm_per_μm": 11, "efficiency_of_an_ideal_solar_cell_0.5_μm_thick_by_direct_absorption_percent": 25.4}, "structure": {"cell": {"a": 7.992, "b": 4.133, "c": 6.978}, "sites": [["Ag", "4c", 0.0276, 0.25, 0.1499], ["Cu", "4c", 0.2319, 0.25, 0.8129], ["Se", "4c", 0.2146, 0.25, 0.4663]], "relaxed_in": "r²SCAN", "starting_structure": "a calculated one from the Open Quantum Materials Database"}, "ground_state": {"method": "r²SCAN", "program": "dft", "energy_above_hull_meV_per_atom": 27, "magnetic_order": "none"}, "notes_on_the_results": {"notes": ["Every transition is moved up by 0.44 eV, which makes the least direct gap 0.83 eV, as in HSE06. That is also its band gap, to within 0.02 eV.", "The transition across r²SCAN's least direct gap, at Γ, is weak: its Kane energy 2|p|²/m is 0.49 eV, as a mean over polarisations (0.00 along a, 1.5 along b and 0.00 along c). That is summed over the 2 transitions within about 0.03 eV of the lowest. The first transition at that point whose mean Kane energy is 1 eV or more lies 1.17 eV higher.", "Some polarisation reaches 1 per μm at 0.83 eV, and at 1.23 eV all of them do, a spread of 0.41 eV. By axis, it is first reached at 1.23 eV along a, 0.83 eV along b and 1.05 eV along c.", "Up to 8 eV, the mean ε₂, smoothed by 0.1 eV, has peaks of 13 at 2.9 eV and 9.1 at 5.1 eV.", "Light of 589 nm lies above the direct gap, so the index there is the real part of a complex one, which we haven't tested and which can change fast with the wavelength. The mean index rises by 0.6115 from 656 to 486 nm, for an Abbe number of 4.3, which doesn't count, since the crystal absorbs at or near those wavelengths.", "Sunlight (AM1.5G) offers 53.6 mA/cm² above the band gap of 0.81 eV, of which a film 500 nm thick on a mirror, with no reflection at its front, absorbs 52.0. With only the radiative loss of a perfect absorber with that gap, a film's efficiency would be 25.4%. That is as uncertain as the absorption near the edge.", "The shift exceeds the gap that it corrects, so the strength of the absorption near the edge is uncertain.", "The remaining notes are on the crystal's structure and ground state.", "Another structure of this formula, one from Alexandria in space group C2/m, lies 19 meV per atom below the crystal."]}, "run_times": {"this_property": ["HSE06 single point with band energies (12 atoms, 72 k-points, bands at 4 k-points): 52 s on 16 vCPUs (Intel Xeon).", "HSE06 single point (12 atoms, 72 k-points): 56 s on 16 vCPUs (Intel Xeon).", "r²SCAN single point with independent-particle optics (12 atoms, 144 k-points, 72-point k-mesh for the optics, 154 bands, k·p interpolation between the k-points): 2.0 min on 4 vCPUs (Intel Xeon).", "r²SCAN single point with independent-particle optics (12 atoms, 144 k-points, 1 k-point for the optics, 15 empty bands): 43 s on 4 vCPUs (Intel Xeon).", "Together these used 40 vCPU-minutes."]}}